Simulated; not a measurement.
{"series": "an adatom's exchange into the top layer, as the crystal changes (dopant: B; face: (001)-2×1; cover: none; strain: that of growth on Si)", "what_changes": "the crystal", "about": "These values are gathered from the members' own records, and the series may have further members that aren't given here. A pair of members is compared in the methods that have both. The methods disagree on it if two put it in opposite orders, each by more than any stated margin, and it's otherwise too close to tell if one is within that margin. Signs are counted likewise. A percentage is null where the mean size is within the margin. Agreement between methods doesn't show that they're right.", "quantities": [{"quantity": "the barrier from the lowest earlier minimum on the surface to the saddle, in eV", "methods_and_checks": ["Plane-wave PAW DFT on slabs in the DFT code, with no zero-point terms. A learned potential proposed the structures, r²SCAN+rVV10 converged them, and any other method is a single point on those. This sort of step hasn't been checked against measurements. Where 17 of our saddles' energies from the gas were set against experiments, mostly for small molecules on silicon and metals, r²SCAN+rVV10 was off by 0.38 eV on average (70% of their mean size), and too low in 16. On the same structures the error was 0.30 eV (55%) in rev-vdW-DF2, 0.28 eV (51%) in RPBE. RPBE has no dispersion term, so can put a state that dispersion binds, as it does a large adsorbed molecule, far too high. The methods' agreement is therefore also counted without it."], "members": [{"member": "Si₀.₅Ge₀.₅", "note": "Its own record lists a doubt. ", "r²SCAN+rVV10": 0.93, "HSE06-D3(BJ)": 0.79, "rev-vdW-DF2": 0.62, "RPBE": 0.69}, {"member": "Si₀.₇₅Ge₀.₂₅", "note": "Its own record lists a doubt. ", "r²SCAN+rVV10": 1.05, "HSE06-D3(BJ)": 0.95, "rev-vdW-DF2": 0.86, "RPBE": 0.87}], "agreement": {"margin": 0.03, "all methods but RPBE": {"on_each_member's_sign": {"agree": 2, "disagree": 0}, "on_each_pair's_order": {"agree": 1, "disagree": 0}}, "all methods": {"on_each_member's_sign": {"agree": 2, "disagree": 0}, "on_each_pair's_order": {"agree": 1, "disagree": 0}}, "HSE06-D3(BJ) against r²SCAN+rVV10": {"on_each_member's_sign": {"agree": 2, "disagree": 0}, "on_each_pair's_order": {"agree": 1, "disagree": 0}, "mean_difference": -0.12, "mean_absolute_difference_as_percent_of_the_mean_size": 12.1, "mean_absolute_difference_in_changes_between_members_as_percent_of_their_mean_size": 33.3}, "rev-vdW-DF2 against r²SCAN+rVV10": {"on_each_member's_sign": {"agree": 2, "disagree": 0}, "on_each_pair's_order": {"agree": 1, "disagree": 0}, "mean_difference": -0.25, "mean_absolute_difference_as_percent_of_the_mean_size": 25.3, "mean_absolute_difference_in_changes_between_members_as_percent_of_their_mean_size": 100.0}, "RPBE against r²SCAN+rVV10": {"on_each_member's_sign": {"agree": 2, "disagree": 0}, "on_each_pair's_order": {"agree": 1, "disagree": 0}, "mean_difference": -0.21, "mean_absolute_difference_as_percent_of_the_mean_size": 21.2, "mean_absolute_difference_in_changes_between_members_as_percent_of_their_mean_size": 50.0}}}, {"quantity": "the largest rise on the whole way from the reactants to the products, any desorption included, in eV", "methods_and_checks": ["Plane-wave PAW DFT on slabs in the DFT code, with no zero-point terms. A learned potential proposed the structures, r²SCAN+rVV10 converged them, and any other method is a single point on those. This sort of step hasn't been checked against measurements. Where 17 of our saddles' energies from the gas were set against experiments, mostly for small molecules on silicon and metals, r²SCAN+rVV10 was off by 0.38 eV on average (70% of their mean size), and too low in 16. On the same structures the error was 0.30 eV (55%) in rev-vdW-DF2, 0.28 eV (51%) in RPBE. RPBE has no dispersion term, so can put a state that dispersion binds, as it does a large adsorbed molecule, far too high. The methods' agreement is therefore also counted without it."], "members": [{"member": "Si₀.₅Ge₀.₅", "note": "Its own record lists a doubt. ", "r²SCAN+rVV10": 0.93, "HSE06-D3(BJ)": 0.79, "rev-vdW-DF2": 0.62, "RPBE": 0.69}, {"member": "Si₀.₇₅Ge₀.₂₅", "note": "Its own record lists a doubt. ", "r²SCAN+rVV10": 1.05, "HSE06-D3(BJ)": 0.95, "rev-vdW-DF2": 0.86, "RPBE": 0.87}], "agreement": {"margin": 0.03, "all methods but RPBE": {"on_each_member's_sign": {"agree": 2, "disagree": 0}, "on_each_pair's_order": {"agree": 1, "disagree": 0}}, "all methods": {"on_each_member's_sign": {"agree": 2, "disagree": 0}, "on_each_pair's_order": {"agree": 1, "disagree": 0}}, "HSE06-D3(BJ) against r²SCAN+rVV10": {"on_each_member's_sign": {"agree": 2, "disagree": 0}, "on_each_pair's_order": {"agree": 1, "disagree": 0}, "mean_difference": -0.12, "mean_absolute_difference_as_percent_of_the_mean_size": 12.1, "mean_absolute_difference_in_changes_between_members_as_percent_of_their_mean_size": 33.3}, "rev-vdW-DF2 against r²SCAN+rVV10": {"on_each_member's_sign": {"agree": 2, "disagree": 0}, "on_each_pair's_order": {"agree": 1, "disagree": 0}, "mean_difference": -0.25, "mean_absolute_difference_as_percent_of_the_mean_size": 25.3, "mean_absolute_difference_in_changes_between_members_as_percent_of_their_mean_size": 100.0}, "RPBE against r²SCAN+rVV10": {"on_each_member's_sign": {"agree": 2, "disagree": 0}, "on_each_pair's_order": {"agree": 1, "disagree": 0}, "mean_difference": -0.21, "mean_absolute_difference_as_percent_of_the_mean_size": 21.2, "mean_absolute_difference_in_changes_between_members_as_percent_of_their_mean_size": 50.0}}}, {"quantity": "the reaction energy, in eV", "methods_and_checks": ["Plane-wave PAW DFT on slabs in the DFT code, with no zero-point terms. A learned potential proposed the structures, r²SCAN+rVV10 converged them, and any other method is a single point on those. This sort of step hasn't been checked against measurements. Where 17 of our saddles' energies from the gas were set against experiments, mostly for small molecules on silicon and metals, r²SCAN+rVV10 was off by 0.38 eV on average (70% of their mean size), and too low in 16. On the same structures the error was 0.30 eV (55%) in rev-vdW-DF2, 0.28 eV (51%) in RPBE. RPBE has no dispersion term, so can put a state that dispersion binds, as it does a large adsorbed molecule, far too high. The methods' agreement is therefore also counted without it."], "members": [{"member": "Si₀.₅Ge₀.₅", "note": "Its own record lists a doubt. ", "r²SCAN+rVV10": -0.56, "HSE06-D3(BJ)": -0.67, "rev-vdW-DF2": -0.67, "RPBE": -0.67}, {"member": "Si₀.₇₅Ge₀.₂₅", "note": "Its own record lists a doubt. ", "r²SCAN+rVV10": -0.49, "HSE06-D3(BJ)": -0.6, "rev-vdW-DF2": -0.62, "RPBE": -0.62}], "agreement": {"margin": 0.03, "all methods but RPBE": {"on_each_member's_sign": {"agree": 2, "disagree": 0}, "on_each_pair's_order": {"agree": 1, "disagree": 0}}, "all methods": {"on_each_member's_sign": {"agree": 2, "disagree": 0}, "on_each_pair's_order": {"agree": 1, "disagree": 0}}, "HSE06-D3(BJ) against r²SCAN+rVV10": {"on_each_member's_sign": {"agree": 2, "disagree": 0}, "on_each_pair's_order": {"agree": 1, "disagree": 0}, "mean_difference": -0.11, "mean_absolute_difference_as_percent_of_the_mean_size": 21.0, "mean_absolute_difference_in_changes_between_members_as_percent_of_their_mean_size": 0.0}, "rev-vdW-DF2 against r²SCAN+rVV10": {"on_each_member's_sign": {"agree": 2, "disagree": 0}, "on_each_pair's_order": {"agree": 1, "disagree": 0}, "mean_difference": -0.12, "mean_absolute_difference_as_percent_of_the_mean_size": 22.9, "mean_absolute_difference_in_changes_between_members_as_percent_of_their_mean_size": 28.6}, "RPBE against r²SCAN+rVV10": {"on_each_member's_sign": {"agree": 2, "disagree": 0}, "on_each_pair's_order": {"agree": 1, "disagree": 0}, "mean_difference": -0.12, "mean_absolute_difference_as_percent_of_the_mean_size": 22.9, "mean_absolute_difference_in_changes_between_members_as_percent_of_their_mean_size": 28.6}}}]}